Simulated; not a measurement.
{"step": "Pt(CH3)3(Cp)* → Pt(CH3)3* + (Cp)*", "covered_by": "Cl*, 9 in the cell, or 5.7 a nm²", "abbreviations": {"Cp": "cyclopentadienyl, C5H5"}, "face": "PtSi(011)", "about": "Part of a network of reactions for the thermal atomic layer deposition of PtSi on itself. The slab was cut from the crystal at rev-vdW-DF2's lattice (a = 5.657, b = 3.626, c = 5.967 Å), and is 8.2 Å thick, with its lowest 50% of atoms held and Si outermost. In rev-vdW-DF2 it had the lowest surface energy of 37 endings of 9 low-index faces that aren't polar, each in its smallest cell, at chemical potentials midway between those of the film's equilibria with its two neighbouring solids. In rev-vdW-DF2's tests of this slab with Cl, CO and an adatom, a finer k-mesh than the energies' moved an energy of adsorption by up to 0.02 eV (1.4%), and more held layers by 0.11 eV (9.7%), where the percentages are of those energies' mean size.", "method": "Plane-wave PAW DFT in our DFT code. rev-vdW-DF2 made the structures and vibrations, from starts that learned potentials proposed, and r²SCAN+rVV10, optB88-vdW and RPBE are single points on those structures. optB88-vdW is close kin to rev-vdW-DF2, so their agreement shows little. RPBE has no dispersion, so it binds large fragments too weakly, to the slab and to each other. A star marks what is adsorbed. Energies are electronic, with no zero-point energy unless they say so. PET-MAD ran with D3 dispersion. The slab is Pt48Si48, with its lowest 48 atoms held, in a cell of 1.58 nm² by 27.5 Å, with a dipole correction. Its k-mesh is 2×2 shifted for structures and 2×2 shifted for energies, which are extrapolated from a Gaussian smearing of 0.2 eV. Each energy had a search for lower electronic states. rev-vdW-DF2's also tested for a magnet, and the other methods have spin only where it found one. In a bond or a structure the slab's atoms are marked (s) and the layer's (l), and z is from the slab's highest atom under the layer alone. Atoms count as bonded within 1.22 times the sum of their covalent radii plus 0.1 Å, and hollows of different stacking aren't told apart. Wavenumbers are with the slab held still, so by the reduced mass the stretch of a bond to one of its atoms is too low, by up to about half where that atom is much the lighter. The layer is held still too, so the stretch of a heavy atom's bond to one of its light atoms can be several times too low. The layer's copies are spectators, and whatever the equation names is added to them. Every structure has that same count, which stay whole on the slab but are arranged anew, and its energy is taken against the layer alone, as its own search arranged it, which needn't be the lowest way. What is added can squeeze the spectators into the rest of a small cell, which can cost more than on a wide face at this coverage. Only a metal atom that is added, bare or in a complex, may bond to spectators, and not if one of its ligands is their like. Any other bond to one counts as another species, and so as another step. Whether such a layer would form, or last at a process's temperature, isn't tested here. Each reactant and product is at its lowest found, in a cell of its own with the whole layer. But Pt(CH3)3(Cp)* was sought by landing the free molecule, so a lower form may lie behind a barrier. A path may pass through such a form, and the values still count from the given one.", "the_layer_alone_in_rev-vdW-DF2": {"copies_by_their_bonds": {"Cl to 1 Si": 8, "Cl to 1 Pt and 1 Si": 1}}, "search": "The learned potential PET-MAD began 32 scans, tried tops in 64 further arrangements of the spectators, and refined the lowest. DFT tried 2 of its lowest paths, and a lower one may exist. Moves between sites, of the spectators too, are taken to be faster than the step.", "known_errors": ["Against 15 barriers of small molecules on Ru, Rh, Ir and NiAl, derived from measurements (three are those of functionals that match molecular beams, one of them RPBE), the mean absolute error was 0.41 eV (46% of the mean size) in rev-vdW-DF2, 0.50 (55%) in r²SCAN+rVV10, 0.35 (39%) in optB88-vdW and 0.16 (18%) in RPBE. On average rev-vdW-DF2 put the 7 from the gas 0.56 eV (77%) too low, the 5 splittings on the surface 0.29 eV (31%) too low and the 3 recombinations 0.28 eV (22%) too high. In rev-vdW-DF2, 29 differences between them of over 0.2 eV (0.87 on average) were 58% off, and 86% had the right sign. So rev-vdW-DF2 missed our pass mark (0.2 eV and 25%, with differences under 50% off and 85% right in sign). RPBE met it. Trends between faces are barely tested. No measured case had a halogen, a precursor or a large ligand, or was on Mo or a silicide.", "In all 26 whole reactions that were checked against tabulated enthalpies (of metal halides, carbonyls and RuO₄), all four methods put the way from the gaseous precursor to the film too far uphill, by a mean 1.6 to 1.9 eV a molecule (47% to 57% of the mean size). Their spread doesn't show this error, and how it's shared among the steps is unknown.", "That check is of clean faces. Among spectators only two values were checked, water's binding among O on Ru and CO's barrier to burning among O on Rh (with 0.44 of a layer, against the measured 0.5), and the mean absolute error was 0.18 eV (20% of the mean size) in rev-vdW-DF2, 0.33 (37%) in r²SCAN+rVV10, 0.18 (21%) in optB88-vdW and 0.27 (30%) in RPBE. These are too few for a pass.", "A lower arrangement may exist. A fragment that is no step's reactant has seldom had such a start.", "Of 161 random states and tops on covered faces, a search twice as long from another seed found one lower by over 0.1 eV for 29 (18%), by 1.12 eV at most, and only a higher one for 25. It found one for 1 of the 2 that had none.", "In 14 random cases with no spin in the narrower cells, VASP's r²SCAN+rVV10 gave the saddles' heights over their two ends within 0.008 eV of this program's on average (1.0% of their mean size), and 0.04 eV at worst."], "outcome": "The top is a saddle that was converged on DFT's forces, with a negative curvature along its mode. DFT relaxations from its two sides gave the structures before and after it. Those could stop at 0.05 eV/Å, so either may be a shelf and no true minimum. It's the highest point of a path of several stages, not all of which DFT followed. The reactants are still whole on both sides of this saddle, so it only changes how they're bound. A further search went on from there towards the products, and its top lies 0.25 eV lower in rev-vdW-DF2.", "top_above_the_reactants_eV": {"covered": {"rev-vdW-DF2": 1.09, "r²SCAN+rVV10": 1.11, "optB88-vdW": 0.96, "RPBE": 2.03, "range": "1.07 eV, 82% of their mean size (0.15 eV without RPBE)"}}, "top_above_the_free_molecule_eV": {"covered": {"rev-vdW-DF2": 0.66, "r²SCAN+rVV10": 0.63, "optB88-vdW": 0.36, "RPBE": 2.29, "range": "1.93 eV, 196% of their mean size (0.30 eV without RPBE)", "signs": "agree"}}, "rates": {"about": "By transition-state theory, at kT/h over the highest in free energy of the top and the two sides, with no tunnelling, diffusion or count of equivalent paths. Where two fragments meet, a constant is per site, and is to be multiplied by both coverages. The adsorbate's atoms vibrate harmonically on a rigid slab, with imaginary modes and those under 50 cm⁻¹ raised to that, which understates the entropy of what is loosely bound. They leave out the layer's own vibrations and the entropy of its arrangements. The products apart have no energy here, so no rise to them is counted.", "°C": [200, 300, 400], "forward": {"rev-vdW-DF2_zero_point_change_to_the_top_eV": 0.0, "rev-vdW-DF2_prefactor_over_the_top_at_300_°C_per_s": "1.1e+12", "log10_rate_constant_per_s": {"rev-vdW-DF2": [0.4, 2.4, 3.9], "r²SCAN+rVV10": [0.1, 2.2, 3.6], "optB88-vdW": [1.7, 3.5, 4.8], "RPBE": [-9.6, -5.8, -3.2], "range": [11.3, 9.3, 8.0], "range_without_RPBE": [1.6, 1.3, 1.2]}}, "from_the_gas": {"about": "Of an ideal gas that is trapped at every collision, and then either leaves or takes this step, on 15 sites a nm². It assumes a free way to where the path begins, which may be a ready hole in the layer, so the real chance may be orders of magnitude lower.", "collisions_per_site_and_s_at_10_Pa": [4600.0, 4200.0, 3900.0], "log10_chance_per_collision_if_the_way_in_is_free": {"rev-vdW-DF2": [-13.4, -12.0, -11.0], "r²SCAN+rVV10": [-13.1, -11.7, -10.7], "optB88-vdW": [-10.3, -9.4, -8.7], "RPBE": [-30.8, -26.3, -23.2], "range": [20.5, 16.9, 14.5], "range_without_RPBE": [3.1, 2.6, 2.3]}}}, "in_rev-vdW-DF2": {"apart": {"Pt(CH3)3(Cp)*": "it lies clear of the slab"}, "along_the_path": {"before": {"eV_against_the_top_on_the_structures_mesh": -0.41, "parting_Pt1–C18_Å": 2.35, "bonded": "C to 1 Si"}, "top": {"eV_against_the_top_on_the_structures_mesh": 0.0, "parting_Pt1–C18_Å": 2.33, "bonded": "C to 1 Si"}, "after": {"eV_against_the_top_on_the_structures_mesh": -0.8, "parting_Pt1–C18_Å": 2.46, "bonded": "C to 1 Si; Pt to a spectator's Cl (×2)"}}, "at_the_top": {"bonds_to_the_slab_Å": {"C16–Si(s)": [1.98]}, "own_bonds_Å": {"Pt1–C2": 2.05, "Pt1–C6": 2.05, "Pt1–C10": 2.04, "C14–C16": 1.48, "Pt1–C18": 2.33, "C16–C18": 1.49, "Pt1–C20": 2.42, "C18–C20": 1.4, "C14–C22": 1.37, "C20–C22": 1.45}, "bader_charge_e": 0.13, "bader_charges_e": {"Pt1": 0.49, "C2": -0.04, "C6": -0.12, "C10": -0.04, "C14": -0.05, "C16": -0.55, "C18": -0.11, "C20": -0.07, "C22": -0.03}, "work_function_eV": {"the_layer_alone": 5.52, "with_it": 4.07}, "wavenumbers_cm-1": "40i 26 42 51 54 62 87 103 112 127 164 169 181 185 198 256 281 308 540 548 557 560 627 747 792 799 805 821 823 835 847 861 865 896 914 931 975 1003 1032 1069 1098 1191 1211 1219 1253 1265 1363 1385 1390 1398 1399 1406 1415 1423 1501 2923 2931 2955 2957 3012 3039 3054 3060 3071 3075 3078 3116 3128 3138", "to_the_nearest_spectators_Å": ["H17–Cl(l) 2.53", "H21–Cl(l) 2.82", "H12–Cl(l) 2.92"], "structure_Å": "Pt1 0.00 0.00 3.79; C2 -0.22 -0.80 5.67; H3 -0.39 0.00 6.40; H4 -1.06 -1.49 5.63; H5 0.72 -1.33 5.90; C6 1.18 1.40 4.71; H7 2.11 1.41 4.10; H8 1.43 1.15 5.75; H9 0.71 2.39 4.66; C10 -1.70 1.10 4.03; H11 -1.57 1.79 4.87; H12 -1.84 1.64 3.09; H13 -2.52 0.39 4.21; C14 1.10 -2.65 2.48; H15 2.06 -3.16 2.53; C16 0.78 -1.60 1.50; H17 1.53 -0.79 1.43; C18 -0.60 -1.16 1.86; H19 -1.21 -0.49 1.25; C20 -1.06 -1.98 2.89; H21 -2.08 -2.02 3.24; C22 0.00 -2.90 3.26; H23 -0.07 -3.66 4.04; Si(s) 0.98 -2.18 -0.39; Cl(l) 3.89 0.11 1.61; Cl(l) -3.59 -3.74 1.58; Cl(l) -4.26 1.11 1.55"}}, "notes": ["Pt(CH3)3(Cp)* is bound differently on the clean face (C to 1 Si), so the two faces' values are of unlike states.", "The clean face's top is no saddle.", "In RPBE the reactant lies above the free molecule at this structure, so barriers and rates from that state mean little there."], "doubts": ["Some of these results are doubtful; see the notes after them."], "notes_on_the_results": {"doubts": ["Pt(CH3)3(Cp)*, with the layer, moves an atom of the slab by about 0.78 Å, so it doesn't simply lie on the face as that was cut.", "The top, with the layer, moves an atom of the slab by about 0.79 Å, so it doesn't simply lie on the face as that was cut."]}, "run_times": ["a search for a fragment's layers with the learned potential PET-MAD (120 atoms): 2,849 s on 16 vCPUs (AMD EPYC).", "anneals by molecular dynamics, and relaxations with a learned potential, and not DFT (105 atoms): 107 s on one shared H100.", "relaxations with a learned potential, and not DFT (105 atoms): 1 s on one shared H100.", "rev-vdW-DF2 relaxation of a slab in our DFT code, 3 runs (105 atoms): 108 to 146 s each on 16 vCPUs (AMD EPYC, Intel Xeon).", "rev-vdW-DF2 single point on a slab in our DFT code, with a search for lower electronic states, 4 runs (105 to 128 atoms): 89 to 2,905 s each on 16 vCPUs (AMD EPYC, Intel Xeon).", "a search for a fragment's poses with the learned potential PET-MAD (119 atoms): 1,479 s on 16 vCPUs (Intel Xeon).", "a search for a step's saddles with the learned potential PET-MAD, 3 runs (119 to 128 atoms): 2,136 to 2,493 s each on 16 vCPUs (AMD EPYC).", "a search for a fragment's poses among spectators with the learned potential PET-MAD (128 atoms): 4,117 s on 16 vCPUs (Intel Xeon).", "rev-vdW-DF2 search for a saddle and its ends in our DFT code, with the learned potential PET-MAD choosing the steps, 2 runs (128 atoms): 1,882 to 2,217 s each on 16 vCPUs (AMD EPYC).", "r²SCAN+rVV10 single point on a slab in our DFT code, with a search for lower electronic states, 2 runs (105 to 128 atoms): 147 to 289 s each on 16 vCPUs (AMD EPYC, Intel Xeon).", "optB88-vdW single point on a slab in our DFT code, with a search for lower electronic states, 2 runs (105 to 128 atoms): 31 to 59 s each on 16 vCPUs (AMD EPYC).", "RPBE single point on a slab in our DFT code, with a search for lower electronic states, 2 runs (105 to 128 atoms): 33 to 62 s each on 16 vCPUs (AMD EPYC, Intel Xeon).", "rev-vdW-DF2 force constants of an adsorbate by finite differences in our DFT code, 4 runs (128 atoms): 842 to 6,289 s each on 16 vCPUs (AMD EPYC, Intel Xeon)."]}